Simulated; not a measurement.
{"formula": "ZnInON", "space_group": "Pmc2_1", "property": "phonon spectrum", "method": {"name": "harmonic phonons by finite displacements in r²SCAN", "program": "The DFT code for the forces and phonopy 4.13 for the dynamical matrices, with our own scripts for the force constants, their interpolation and the sums", "known_error": "In our tests of r²SCAN on insulators without moments, the highest optical frequency at Γ, without any longitudinal shift, was typically 1.3% from the measured one (91 crystals) and the entropy at 298 K 1.2% (62), with nine in ten within about 6 and 4%, but one soft polar mode was 30% too low. Those tests had phonopy's usual interpolation, and not this one, which hasn't been tested against measurement. It's least sure for the softest sound waves, which it can make too stiff or too soft, and so for the displacements, above all in layers, chains or molecules."}, "notes": ["The force constants are from frozen waves at 8 distinct wavevectors, on a superlattice that is at least 6 Å across.", "The LO–TO splitting is from Born charges and ε∞ found by perturbation theory with r²SCAN.", "The optical frequencies at Γ are without the shift of the longitudinal modes.", "On a superlattice under 10 Å across the displacements may be off by 5% or more, since it has few of the long waves on which they rest.", "The sums over the modes are given whether or not the crystal survives to each temperature, and leave out anharmonicity and thermal expansion.", "An instability between the calculated wavevectors could be missed, as could a weak one to a uniform strain.", "The Debye temperature is that of a Debye spectrum with the same mean frequency, and can lie far from the usual one, which rests on the sound waves.", "Wavevectors q are in the reciprocal axes of the conventional cell.", "The remaining notes are on the crystal's structure and ground state.", "The gap of an oxide of Zn, Cd, In or tetravalent Sn in r²SCAN is often half the real one."], "values": {"has_imaginary_modes": false, "highest_frequency_cm-1": 678, "optical_frequencies_at_gamma_cm-1": [72, 84, 104, 119, 129, 163, 202, 221, 249, 271, 272, 382, 386, 425, 449, 539, 545, 562, 596, 596, 610], "highest_longitudinal_frequency_at_gamma_cm-1": 668, "frequencies_at_zone_boundary_cm-1": {"q = (0, 1/2, 0)": [55, 68, 70, 74, 110, 123, 131, 143, 154, 166, 209, 236, 274, 278, 396, 412, 466, 509, 553, 567, 572, 596, 597, 609], "q = (0, 0, 1/2)": [63, 63, 64, 64, 103, 103, 117, 117, 170, 170, 239, 239, 273, 273, 399, 399, 468, 468, 550, 550, 601, 601, 603, 603], "q = (1/2, 1/2, 0)": [64, 96, 104, 112, 121, 143, 148, 162, 194, 196, 223, 254, 329, 349, 402, 408, 449, 467, 522, 524, 554, 585, 660, 669], "q = (1/2, 0, 1/2)": [75, 75, 115, 115, 135, 135, 143, 143, 196, 196, 246, 246, 349, 349, 410, 410, 466, 466, 519, 519, 574, 574, 664, 664], "q = (0, 1/2, 1/2)": [80, 80, 97, 97, 113, 113, 122, 122, 177, 177, 210, 210, 278, 278, 423, 423, 491, 491, 542, 542, 597, 597, 603, 603], "q = (1/2, 1/2, 1/2)": [84, 84, 94, 94, 116, 116, 125, 125, 215, 215, 254, 254, 331, 331, 408, 408, 457, 457, 517, 517, 574, 574, 662, 662], "q = (1/2, 0, 0)": [101, 107, 125, 127, 147, 150, 156, 159, 172, 176, 208, 246, 349, 396, 403, 420, 457, 472, 508, 524, 553, 584, 654, 678]}, "dispersion_cm-1": {"(ζ, 0, 0)": {"ζ = 0": [0, 0, 0, 72, 84, 104, 119, 130, 163, 202, 221, 249, 272, 358, 382, 386, 425, 449, 539, 545, 562, 596, 596, 668], "ζ = 1/8*": [33, 34, 66, 92, 98, 115, 123, 139, 163, 198, 217, 246, 285, 363, 386, 390, 430, 452, 535, 542, 559, 594, 605, 669], "ζ = 1/4*": [63, 65, 108, 120, 126, 133, 142, 146, 170, 189, 209, 242, 313, 375, 394, 401, 441, 459, 525, 536, 554, 590, 626, 673], "ζ = 3/8*": [89, 90, 124, 136, 139, 139, 158, 160, 170, 179, 206, 243, 339, 389, 401, 414, 452, 468, 514, 528, 552, 586, 646, 676], "ζ = 1/2": [101, 107, 125, 127, 147, 150, 156, 159, 172, 176, 208, 246, 349, 396, 403, 420, 457, 472, 508, 524, 553, 584, 654, 678]}, "(0, ζ, 0)": {"ζ = 0": [0, 0, 0, 72, 84, 104, 120, 129, 163, 202, 221, 250, 271, 272, 382, 425, 425, 519, 545, 562, 562, 596, 597, 610], "ζ = 1/8*": [19, 19, 39, 73, 92, 105, 116, 129, 165, 199, 219, 248, 272, 273, 384, 423, 430, 519, 546, 563, 563, 596, 597, 610], "ζ = 1/4*": [36, 37, 74, 75, 102, 106, 113, 127, 168, 189, 215, 243, 272, 275, 389, 419, 443, 516, 548, 565, 567, 596, 596, 609], "ζ = 3/8*": [49, 54, 72, 87, 109, 111, 124, 132, 164, 175, 211, 238, 273, 277, 393, 414, 459, 512, 552, 567, 571, 596, 597, 609], "ζ = 1/2": [55, 68, 70, 74, 110, 123, 131, 143, 154, 166, 209, 236, 274, 278, 396, 412, 466, 509, 553, 567, 572, 596, 597, 609]}, "(0, 0, ζ)": {"ζ = 0": [0, 0, 0, 72, 84, 104, 119, 129, 164, 202, 222, 249, 271, 272, 386, 411, 449, 487, 539, 561, 586, 596, 596, 610], "ζ = 1/8*": [18, 20, 46, 73, 83, 105, 114, 128, 156, 204, 227, 246, 272, 272, 387, 410, 450, 486, 540, 559, 588, 596, 597, 609], "ζ = 1/4*": [35, 39, 74, 80, 90, 105, 107, 126, 141, 207, 234, 239, 272, 273, 391, 407, 455, 482, 542, 557, 593, 598, 599, 608], "ζ = 3/8*": [50, 53, 71, 73, 99, 112, 113, 122, 140, 195, 237, 239, 273, 273, 395, 404, 461, 475, 545, 553, 598, 600, 601, 605], "ζ = 1/2": [63, 63, 64, 64, 103, 103, 117, 117, 170, 170, 239, 239, 273, 273, 399, 399, 468, 468, 550, 550, 601, 601, 603, 603]}}, "density_of_states": {"bin_width_cm-1": 40, "percent_of_modes": [0, 6, 14, 13, 7, 7, 4, 3, 3, 1, 7, 7, 2, 8, 7, 4, 4]}, "mean_frequency_cm-1": 315, "mean_frequency_by_element_cm-1": {"Zn": 171, "In": 159, "O": 388, "N": 544}, "debye_temperature_of_the_mean_frequency_K": 605, "widest_gap_cm-1": 15, "branch_groups": [{"branches": 12, "range_cm-1": [0, 256], "kinetic_energy_percent": {"Zn": 47, "In": 46}}, {"branches": 12, "range_cm-1": [271, 678], "kinetic_energy_percent": {"O": 47, "N": 46}}], "zero_point_energy_meV_per_atom": 58.7, "vibrational_free_energy_meV_per_atom": {"50 K": 58, "100 K": 56, "200 K": 44, "298 K": 24, "600 K": -75, "1000 K": -263}, "vibrational_entropy_J_per_K_mol_atoms": {"50 K": 2.1, "100 K": 7.0, "200 K": 16.0, "298 K": 23.3, "600 K": 38.6, "1000 K": 50.9}, "isochoric_heat_capacity_J_per_K_mol_atoms": {"50 K": 4.5, "100 K": 9.8, "200 K": 16.4, "298 K": 19.9, "600 K": 23.4, "1000 K": 24.4}, "isochoric_specific_heat_at_298_K_J_per_g_K": 0.379, "mean_on_site_force_constant_N_per_m": {"Zn": 146, "In": 259, "O": 151, "N": 258}, "rms_displacement_along_one_axis_at_298_K_Å": {"Zn": 0.087, "In": 0.079, "O": 0.085, "N": 0.082}, "rms_displacement_along_one_axis_at_0_K_Å": {"Zn": 0.043, "In": 0.036, "O": 0.056, "N": 0.053}, "rms_displacement_by_axis_at_298_K_Å": {"Zn": {"a": 0.093, "b": 0.084, "c": 0.083}, "In": {"a": 0.074, "b": 0.081, "c": 0.082}, "O": {"a": 0.088, "b": 0.082, "c": 0.084}, "N": {"a": 0.08, "b": 0.085, "c": 0.081}}}, "structure": {"cell": {"a": 3.48, "b": 5.803, "c": 5.474}, "sites": [["Zn", "2a", 0, 0.1532, 0], ["In", "2b", 0.5, 0.3176, 0.4899], ["O", "2b", 0.5, 0.3267, 0.8824], ["N", "2a", 0, 0.1616, 0.3601]], "relaxed_in": "r²SCAN", "starting_structure": "a calculated one from the Open Quantum Materials Database"}, "ground_state": {"method": "r²SCAN", "program": "dft", "energy_above_hull_meV_per_atom": 58, "magnetic_order": "none"}, "notes_on_the_results": {"notes": ["For the interpolation, each force constant, apart from the dipoles' part, which is summed by Ewald's method, is shared among its pair's periodic images, with weights that fall as the seventh power of their distance, and the shares are then adjusted to meet Born and Huang's conditions of rotational invariance and zero stress. That leaves the modes at the superlattice's own wavevectors as they were calculated.", "The zone's boundary is listed only where a wave doubles the cell. The softest mode there has 60% of its kinetic energy on In and 30% on Zn, and moves the atoms mostly along a.", "The dispersion's lines are in the reciprocal axes of the conventional cell, and run from Γ up to the wave that doubles the primitive cell. A point with * is interpolated, which is least sure for the lowest branches, and can make a real mode imaginary, or an imaginary one real. At ζ = 0 the longitudinal modes have their shift for that direction. On a superlattice under 10 Å across, a low mode with * can be off by half or more, as one was in our test of HfVGe."]}, "run_times": {"this_property": ["r²SCAN single point (8 atoms, 480 k-points): 19 s on 4 vCPUs (AMD EPYC).", "r²SCAN single point, 64 runs: from 8 s to 29 s (both of those: 8 atoms, 480 k-points) on 16 vCPUs, summing to 17 min.", "r²SCAN DFPT permittivity and Born charges with their ground state (8 atoms, 350 k-points, further k-points of its own for the field's response): 31 s on 16 vCPUs (AMD EPYC).", "phonopy, phonon spectrum and thermal properties from given force constants (8 atoms): 4 s on 4 vCPUs (AMD EPYC).", "phonopy, phonon spectrum and thermal properties from given force constants (8 atoms): 6 s on 1 vCPU (Intel Xeon).", "phonopy, phonon density of states from given force constants (8 atoms): 2 s on 1 vCPU (Intel Xeon).", "phonopy, phonon dispersion from given force constants (8 atoms): 1 s on 1 vCPU (Intel Xeon).", "Together these used 4.7 vCPU-hours."]}}